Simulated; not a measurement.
{"formula": "La2RuRh3As4", "space_group": "P-4m2", "property": "relaxed structure and formation energy", "method": {"name": "r²SCAN", "program": "dft", "known_error": "On compounds other than oxides and halides in our tests, it missed measured formation enthalpies by 0.06 eV per atom and volumes by 1.6% on average. Its competing phases and elements may have used any of our builds. Put on one zero, their energies agreed within 0.13 meV per atom in nine of ten, but about one magnetic run in fifty ended in another state."}, "notes": ["A learned potential took the relaxation's first steps, and DFT finished it. No distortion of lower symmetry was looked for, except any that an order of spins or orbitals brings, so the crystal may be unstable against one.", "The hull is built from a list of measured and predicted phases of these elements, in the same method. Most of those were relaxed by a learned potential and then loosely by DFT, which in a few left the potential's cell as it was.", "In our tests the cohesive energies of 22 transition metals missed by 0.4 eV per atom on average, and a compound carries its elements' errors in proportion.", "The states at the Fermi level are averaged over about 0.1 eV.", "A label such as Rh1 counts that element's sites, in the structure's order.", "Our list of phases has no other structure of this formula, so none was compared."], "values": {"formation_energy_eV_per_atom": -1.023, "energy_above_hull_meV_per_atom": 0, "cohesive_energy_eV_per_atom": 5.22, "band_gap_eV": 0.0, "states_at_fermi_level_per_eV_per_atom": 0.42, "unenhanced_sommerfeld_coefficient_mJ_per_K2_per_mol_of_atoms": 0.98, "density_g_per_cm3": 8.85, "volume_Å3_per_atom": 18.52, "magnetic_order": "none", "dimensions_of_bonding": 3, "is_polar": false, "nearest_neighbours_Å": {"Rh–As": 2.45, "Ru–As": 2.53, "La–As": 3.23}, "neighbours": {"La": "8 As (4 at 3.23 and 4 at 3.30 Å), 7 Rh (4 at 3.30, 2 at 3.35 and 1 at 3.57 Å) and 2 Ru at 3.35 Å [1 more As at 3.87 Å]", "Ru": "4 As at 2.53 Å, 4 Rh at 3.06 Å and 4 La at 3.35 Å [RuAs₄ tetrahedron, angles 106 to 118°]", "Rh1": "4 As at 2.53 Å, 4 Ru at 3.06 Å and 4 La at 3.35 Å [RhAs₄ tetrahedron, angles 106 to 118°]", "Rh2": "5 As (4 at 2.45 and 1 at 2.49 Å) and 5 La (4 at 3.30 and 1 at 3.57 Å) [distorted RhAs₅ square pyramid]", "As1 and As2": "4 Rh at 2.45 Å and 4 La at 3.23 Å", "As3": "3 Rh (1 at 2.49 and 2 at 2.53 Å), 2 Ru at 2.53 Å and 4 La at 3.30 Å"}, "shortest_distances_of_other_pairs_Å": {"Rh–Rh": 3.84}, "lowest_mixture_of_other_formulas": [{"formula": "LaRh2As2", "space_group": "P4/nmm", "share_of_atoms": 0.75, "formation_energy_eV_per_atom": -1.066, "structure_is_from": "the Materials Project"}, {"formula": "LaAs", "space_group": "Fm-3m", "share_of_atoms": 0.1, "formation_energy_eV_per_atom": -1.838, "structure_is_from": "the Materials Project"}, {"formula": "RuAs2", "space_group": "Pnnm", "share_of_atoms": 0.075, "formation_energy_eV_per_atom": -0.451, "structure_is_from": "the Materials Project"}, {"formula": "Ru", "share_of_atoms": 0.075}], "energy_above_that_mixture_meV_per_atom": -7}, "structure": {"cell": {"a": 4.32, "c": 9.921}, "sites": [["La", "2g", 0, 0.5, 0.258], ["Ru", "1a", 0, 0, 0], ["Rh", "1b", 0.5, 0.5, 0], ["Rh", "2g", 0, 0.5, 0.6175], ["As", "1c", 0.5, 0.5, 0.5], ["As", "1d", 0, 0, 0.5], ["As", "2g", 0, 0.5, 0.8681]], "relaxed_in": "r²SCAN", "before_relaxation": {"source": "a calculated one from the Alexandria database", "space_group": "P-4m2", "cell": {"a": 4.323, "c": 10.066}, "sites": [["La", "2g", 0, 0.5, 0.2557], ["Ru", "1a", 0, 0, 0], ["Rh", "1b", 0.5, 0.5, 0], ["Rh", "2g", 0, 0.5, 0.6217], ["As", "1c", 0.5, 0.5, 0.5], ["As", "1d", 0, 0, 0.5], ["As", "2g", 0, 0.5, 0.8682]]}}, "notes_on_the_results": {"notes": ["Through its 8 As, La shares faces with 4 La and 5 Rh, edges with 4 La, 2 Ru and 2 Rh, and corners with 4 La, 4 Ru and 8 Rh. Through its 4 As, Ru shares edges with 4 La and 4 Rh, and corners with 8 La, 4 Ru (Ru–As–Ru 118°) and 4 Rh. Through its 4 As, Rh1 shares edges with 4 La and 4 Ru, and corners with 8 La and 8 Rh (Rh–As–Rh 118 to 121°). Through its 5 As, Rh2 shares faces with 5 La, edges with 4 Rh, and corners with 4 La, 2 Ru and 6 Rh (Rh–As–Rh 121 to 123°).", "The formation energy is relative to double hcp La, hcp Ru, fcc Rh and black As (not its usual form).", "The relaxed crystal is itself among the listed phases, one from Alexandria.", "No lower state came from starting with parallel or opposed spins."]}, "run_times": {"relaxation_and_ground_state": ["The learned potential PET-MAD, first guess at the structure, which DFT may not use (10 atoms): 11 s on 4 vCPUs (AMD EPYC).", "r²SCAN single point, 9 runs (10 atoms): from 13 s (196 k-points, light settings) to 36 s (486 k-points) on 4 vCPUs (AMD EPYC), summing to 3.2 min.", "r²SCAN single point, 3 runs (20 atoms, spin-polarised, light settings): from 17 s (98 k-points) to 29 s (128 k-points) on 16 vCPUs (AMD EPYC), summing to 65 s.", "r²SCAN relaxation (10 atoms, 196 k-points, 5 steps): 27 s on 4 vCPUs (AMD EPYC).", "r²SCAN single point with band energies (10 atoms, 256 k-points, bands at 126 k-points): 12 s on 16 vCPUs (AMD EPYC).", "Together these used 36 vCPU-minutes."]}}